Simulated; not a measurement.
{"formula": "Ba4Zn3Ge5", "space_group": "P-6m2", "property": "optical response and colour of a metal", "method": {"name": "r²SCAN", "program": "dft", "known_error": "In our tests on 21 metals, its reflectance near 633 nm missed the measured one by 4 percentage points in the median, but by 19 to 28 in copper, TiN and AuAl₂, and in an earlier test by 38 in VN."}, "notes": ["The spectrum is that of independent particles, without local fields or spin–orbit coupling. The free electrons' damping isn't calculated, but taken as 0.1 eV. The transitions between bands are smeared by 0.1 eV, and their lifetimes, which would smooth peaks and dips, are left out.", "A reflectance is a flat surface's at normal incidence, and the colour is that of its mirror reflection in daylight. They and ε are means over polarisations. The film is free-standing and has that mean ε, and the sunlight is AM1.5G. The sphere is far smaller than the wavelength, and a value for a range is a mean over photon energy. The dip is the lowest clear local minimum from 390 to 750 nm, and its place is only rough.", "The lowest plasmon is taken as the first energy at which ε₁ rises through zero with an ε₂ under 2, or under 5 if that zero is sharp. The strongest peak of energy loss can lie far higher. Over 8 eV ε₁ often grazes zero, so the plasmon can be many eV wide, and another zero could have counted. Its energy hasn't been tested against measurement."], "structure": {"cell": {"a": 4.429, "c": 19.649}, "sites": [["Ba", "2g", 0, 0, 0.1247], ["Ba", "2g", 0, 0, 0.3729], ["Zn", "1c", "1/3", "2/3", 0], ["Zn", "2i", "2/3", "1/3", 0.2502], ["Ge", "1d", "1/3", "2/3", 0.5], ["Ge", "1e", "2/3", "1/3", 0], ["Ge", "1f", "2/3", "1/3", 0.5], ["Ge", "2h", "1/3", "2/3", 0.2475]], "relaxed_in": "r²SCAN", "starting_structure": "a calculated one, made by putting other elements into a structure from the Materials Project or the Crystallography Open Database and relaxing it with the learned potential PET-OMat"}, "values": {"unscreened_plasma_energy_of_free_electrons_eV": 2.98, "least_unscreened_plasma_energy_over_polarisations_eV": 0.28, "polarisation_of_plasmon_and_onset": "across c", "lowest_plasmon_eV": 10.86, "interband_onset_eV": null, "reflectance_percent": {"450 nm": 42, "550 nm": 40, "633 nm": 43, "650 nm": 43}, "permittivity_at_633_nm": {"ε1": 3.9, "ε2": 14}, "dip_in_reflectance": {"wavelength_nm": 520, "reflectance_percent": 37}, "interband_ε2": {"0.5 eV": 14, "0.75 eV": 10, "1 eV": 9.0, "1.25 eV": 14, "1.5 eV": 19, "2 eV": 13, "3 eV": 10, "5 eV": 7.2}, "colour_CIELAB": {"L*": 69, "a*": 5, "b*": -1, "C*": 5}, "sunlight_absorbed_by_an_opaque_piece_percent": 56, "daylight_through_a_10_nm_film_percent": 36, "width_of_hyperbolic_range_eV": 0.26, "absorption_of_a_small_sphere_in_water_um2_per_um3": {"400 to 700 nm": 15, "700 to 1350 nm": 5.6}, "mean_interband_ε2_from_800_to_2500_nm": 13}, "ground_state": {"method": "r²SCAN", "program": "dft", "energy_above_hull_meV_per_atom": 33, "magnetic_order": "none"}, "notes_on_the_results": {"notes": ["The free electrons' plasma energy is 2.98 eV (3.6 across c and 0.3 along c). The plasmon is given for light polarised across c, where the crystal conducts best. That polarisation's ε₁ first rises through zero at 0.90 eV, but with an ε₂ of 12 that is too damped to count as a plasmon. The lowest zero that is sharp, or has little loss, is the plasmon at 10.86 eV.", "Up to 8 eV, the mean ε₂ of the transitions between bands has local peaks of 19 at 1.5 eV and 14 at 2.8 eV. For light polarised across c, the ε₂ of the transitions between bands is already over 1 at 0.3 eV, the lowest energy that is looked at, so no onset is given. A clear window, in which it stays under 1 just above the plasmon, is looked for only where the plasmon lies under 5 eV.", "At 633 nm, depending on the polarisation, it reflects 46% across c and 37% along c, a contrast of 9 points.", "The absorption of a small sphere of it in water has no strong, clear peak between 0.5 and 5 eV, but rises to 74 μm² per μm³ by 5 eV. The sphere's plasmon needs ε₁ near −3.5 and a small ε₂.", "From 0.3 eV, the lowest energy that is looked at, to 0.56 eV the crystal is hyperbolic: ε₁ is negative for one polarisation and positive for another, and in both larger in size than ε₂. The loss matters least at 0.30 eV, where ε is −104 + 67i across c and 12 + 5.1i along c. Its upper end is set by the negative ε₁, and just beyond it ε is −23 + 24i across c."]}, "run_times": {"this_property": ["r²SCAN single point with independent-particle optics (12 atoms, 300 k-points, 186 bands, k·p interpolation between the k-points): 3.5 min on 4 vCPUs (AMD EPYC)."]}}